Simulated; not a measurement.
{"formula": "BiSc3S6", "space_group": "P2_1/m", "property": "electric field gradients and quadrupole couplings", "method": {"name": "r²SCAN", "program": "dft", "known_error": "In our tests on 74 crystals, 83 quadrupole couplings of various elements lay typically 10% from the measured ones, and within 25% four times in five, though small ones can be far off."}, "notes": ["The gradients are for atoms at rest. Vzz is the tensor's principal value of largest size. A coupling is the size of eQVzz/h, for the isotope's tabulated quadrupole moment Q (Stone, IAEA, INDC(NDS)-0833, 2021, and for Bi arXiv:2503.19488). A site's number counts its element's sites in the structure's order. The gradients are calculated with harder PAW data than usual, which can change the gradients at elements other than Bi by about a tenth.", "Spin–orbit coupling is left out, which can move the gradients at and beside Bi. In our tests it moved some heavy elements' by next to nothing, and Bi's in Bi₂Se₃ by over half.", "The remaining notes are on the crystal's structure and ground state.", "Without spin–orbit coupling, the gap in r²SCAN of a compound of Pb, Bi or Po can be far wider than the real one, as it is in PbTe and Bi₂Te₃.", "With spin–orbit coupling a gap in r²SCAN is usually too narrow, so it needn't be nearer the real one than the gap without."], "values": {"sites": {"Bi": {"Vzz_1e21_V_per_m2": -5.99, "asymmetry": 0.36, "Vzz_axis": "towards a neighbouring S", "isotope": "209Bi", "quadrupole_coupling_size_MHz": 61.1, "highest_NQR_line_MHz": 10.1}, "Sc1": {"Vzz_1e21_V_per_m2": 0.81, "asymmetry": 0.38, "isotope": "45Sc", "quadrupole_coupling_size_MHz": 4.33, "highest_NQR_line_MHz": 0.915}, "Sc2": {"Vzz_1e21_V_per_m2": 1.06, "asymmetry": 0.21, "isotope": "45Sc", "quadrupole_coupling_size_MHz": 5.66, "highest_NQR_line_MHz": 1.21}, "Sc3": {"Vzz_1e21_V_per_m2": -1.86, "asymmetry": 0.04, "isotope": "45Sc", "quadrupole_coupling_size_MHz": 9.87, "highest_NQR_line_MHz": 2.11}, "S1": {"Vzz_1e21_V_per_m2": -4.67, "asymmetry": 0.43, "isotope": "33S", "quadrupole_coupling_size_MHz": 7.84, "highest_NQR_line_MHz": 4.04}, "S2": {"Vzz_1e21_V_per_m2": 0.7, "asymmetry": 0.57, "isotope": "33S", "quadrupole_coupling_size_MHz": 1.17, "highest_NQR_line_MHz": 0.617}, "S3": {"Vzz_1e21_V_per_m2": 0.58, "asymmetry": 0.79, "isotope": "33S", "quadrupole_coupling_size_MHz": 0.972, "highest_NQR_line_MHz": 0.534}, "S4": {"Vzz_1e21_V_per_m2": -1.61, "asymmetry": 0.79, "isotope": "33S", "quadrupole_coupling_size_MHz": 2.71, "highest_NQR_line_MHz": 1.49}, "S5": {"Vzz_1e21_V_per_m2": 3.54, "asymmetry": 0.58, "isotope": "33S", "quadrupole_coupling_size_MHz": 5.95, "highest_NQR_line_MHz": 3.14}, "S6": {"Vzz_1e21_V_per_m2": -3.69, "asymmetry": 0.41, "isotope": "33S", "quadrupole_coupling_size_MHz": 6.2, "highest_NQR_line_MHz": 3.18}}}, "structure": {"cell": {"a": 10.748, "b": 3.813, "c": 10.882, "beta": 109.63}, "sites": [["Bi", "2e", 0.0355, 0.25, 0.1917], ["Sc", "2e", 0.1607, 0.25, 0.5858], ["Sc", "2e", 0.4416, 0.25, 0.337], ["Sc", "2e", 0.6693, 0.25, 0.9953], ["S", "2e", 0.1223, 0.25, 0.97], ["S", "2e", 0.3911, 0.25, 0.5576], ["S", "2e", 0.4801, 0.25, 0.1144], ["S", "2e", 0.7215, 0.25, 0.7715], ["S", "2e", 0.7976, 0.25, 0.247], ["S", "2e", 0.9197, 0.25, 0.5837]], "relaxed_in": "r²SCAN", "starting_structure": "a calculated one from the Alexandria database"}, "ground_state": {"method": "r²SCAN", "program": "dft", "energy_above_hull_meV_per_atom": 47, "magnetic_order": "none"}, "notes_on_the_results": {"notes": ["By Löwdin's projections, Bi's p orbital along the axis of Vzz holds 0.71 electrons, and the two across it 0.69 each on average. These counts move charge from anions to cations, so they compare only between sites with like neighbours, and to about 0.03 electron. In our tests an imbalance of under 0.2 electron followed the gradient poorly."]}, "run_times": {"this_property": ["r²SCAN single point with electric field gradients (20 atoms, 90 k-points, 800 eV cutoff): 18 s on 16 vCPUs (AMD EPYC).", "r²SCAN single point (20 atoms, 90 k-points): 12 s on 16 vCPUs (AMD EPYC).", "Together these used 8.0 vCPU-minutes."]}}